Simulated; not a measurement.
{"material": "amorphous Ta₀.₇Hf₀.₃O₂.₃₅ on GaN", "family": "amorphous insulators on GaN and silicon carbide", "design": {"channel": "GaN", "host": "Ta", "guest": "Hf", "share": 0.3, "nitrogen": 0}, "what": "one cell of amorphous Ta₀.₇Hf₀.₃O₂.₃₅", "formula": "Hf9Ta20O68", "method": "Quenched from the melt with the learned potential PET-MAD, which also gave the vibrations, and relaxed with its cell in r²SCAN (our DFT code). The gap with vibrations is from one snapshot, so its difference from the gap at rest is noisy. A gap is at Γ. It passes over one filled level for every 20 anions, and up to as many empty ones that are spread over fewer than ten atoms. The optical permittivity is from r²SCAN in VASP.", "check_against_measurements": {"summary": "Barriers for holes were compared with 18 photoemission values from three groups, mostly of simple oxides on GaN. A change of insulator within one group's values was 0.63 eV off, against 1.03 eV for predicting no change, but among the metal oxides alone it was hardly better than predicting no change. Barriers for electrons failed the same check (1.6 eV off, no better than no change), and oxynitrides, the interface's own dipole and the other properties are unchecked.", "properties": {"barrier for holes": {"bar": "missed, with an error in a change of 0.63 eV, where 0.5 was allowed and predicting no change gives 1.03", "least_change_taken_as_resolved": "0.65 eV"}}, "failed": {"barrier for electrons": "an error in a change of 1.63 eV, against a bar of 0.50 and 1.60 for predicting no change"}}, "known_limit": "Against 12 measured cases on GaN and SiC, ten of this method's conduction edges were within about 0.8 eV, as often high as low. MgO's was about 3 eV too low, and that of an oxide of Al and Ti 1.5 eV too high. So a change in the barrier for electrons between insulators was no better than predicting none.", "caveats": ["By our own rule, a cell is partly crystallised if its cations' strongest Bragg peak is over half a perfect crystal's. Glassy ones have 0.15 to 0.4 of it, and some lie between.", "The hybrid's gaps of these glasses can miss those of real films by about 2 eV either way. Silica's is 9.9 eV against a measured 8.9 (Afanas'ev and Stesmans, 2000), and MgO's barriers on GaN are 2.3 eV for holes and 0.1 for electrons, against a measured 1.2 and 2.8 (Supardan and colleagues, 2019)."], "quench_ps": 13.8, "partly_crystallised": false, "density_g_cm3": 7.444, "optical_permittivity_zz": 4.206, "gap_ev": {"r2scan": 4.011, "hse06": 5.081, "dielectric_dependent_pbe0": 5.736, "dielectric_dependent_pbe0_with_vibrations": 5.487}, "cations": {"Hf": {"anions_around": 5.889, "median_bond_angstrom": 2.075}, "Ta": {"anions_around": 5.55, "median_bond_angstrom": 1.954}}, "largest_force_left_ev_angstrom": 0.041, "structure_from_learned_potential": {"lattice_angstrom": [[11.187, 0.0, 0.0], [0.0, 11.187, 0.0], [0.0, 0.0, 11.187]], "sites_fractional": [["O", 0.8688, 0.2207, 0.8914], ["Hf", 0.1043, 0.2442, 0.5501], ["O", 0.8263, 0.258, 0.1372], ["O", 0.3881, 0.3195, 0.8975], ["Ta", 0.6538, 0.2851, 0.1377], ["O", 0.9566, 0.6701, 0.5576], ["O", 0.5361, 0.8844, 0.6126], ["O", 0.8254, 0.6278, 0.8266], ["O", 0.5802, 0.6986, 0.3499], ["O", 0.0206, 0.841, 0.3955], ["O", 0.1399, 0.4551, 0.8774], ["O", 0.9189, 0.4246, 0.7616], ["O", 0.1809, 0.7711, 0.594], ["O", 0.8644, 0.5215, 0.3709], ["Hf", 0.5096, 0.1991, 0.4224], ["Ta", 0.8074, 0.2977, 0.7627], ["O", 0.84, 0.9058, 0.2322], ["O", 0.6955, 0.1978, 0.4368], ["Ta", 0.1338, 0.6825, 0.1156], ["O", 0.4668, 0.7362, 0.1575], ["O", 0.8713, 0.5015, 0.0038], ["O", 0.3953, 0.7478, 0.8026], ["Ta", 0.6333, 0.7975, 0.4985], ["Ta", 0.5838, 0.0107, 0.9596], ["Ta", 0.8833, 0.7245, 0.7048], ["O", 0.8156, 0.7807, 0.0061], ["O", 0.3826, 0.5338, 0.9614], ["O", 0.1083, 0.5985, 0.4183], ["O", 0.9195, 0.2395, 0.5976], ["O", 0.485, 0.4715, 0.7122], ["O", 0.4508, 0.3509, 0.4827], ["O", 0.7836, 0.7306, 0.3919], ["Ta", 0.958, 0.6702, 0.3774], ["Hf", 0.3684, 0.7768, 0.6338], ["O", 0.5559, 0.2086, 0.2427], ["O", 0.5829, 0.3944, 0.0329], ["Ta", 0.2252, 0.1573, 0.2589], ["O", 0.2529, 0.2365, 0.6427], ["O", 0.1393, 0.2448, 0.3771], ["Ta", 0.4616, 0.5067, 0.5448], ["O", 0.6297, 0.5063, 0.483], ["O", 0.0452, 0.6309, 0.7431], ["O", 0.2758, 0.0773, 0.8691], ["O", 0.7168, 0.6436, 0.1709], ["O", 0.9144, 0.0256, 0.9998], ["Ta", 0.9511, 0.1897, 0.0483], ["O", 0.9217, 0.8599, 0.7903], ["O", 0.2736, 0.282, 0.155], ["O", 0.257, 0.0406, 0.1185], ["O", 0.1039, 0.4279, 0.5903], ["Ta", 0.5053, 0.4344, 0.8804], ["Ta", 0.8202, 0.123, 0.5093], ["Ta", 0.756, 0.6263, 0.0027], ["O", 0.5983, 0.618, 0.9377], ["O", 0.5035, 0.0856, 0.8134], ["O", 0.3056, 0.5854, 0.6022], ["O", 0.7551, 0.9749, 0.5611], ["Hf", 0.3496, 0.1099, 0.7083], ["Ta", 0.7033, 0.5537, 0.3405], ["O", 0.2597, 0.7702, 0.0193], ["Hf", 0.6804, 0.8256, 0.2303], ["O", 0.2348, 0.721, 0.2482], ["Ta", 0.9955, 0.5289, 0.8749], ["Hf", 0.4286, 0.7108, 0.9741], ["O", 0.6708, 0.3727, 0.8164], ["Ta", 0.1313, 0.5895, 0.5858], ["Hf", 0.6221, 0.0253, 0.6863], ["O", 0.9178, 0.0753, 0.3835], ["Hf", 0.2452, 0.3823, 0.0076], ["Ta", 0.9927, 0.9627, 0.268], ["Ta", 0.3897, 0.7101, 0.3117], ["O", 0.3579, 0.1316, 0.3539], ["O", 0.6709, 0.4191, 0.251], ["O", 0.0504, 0.8665, 0.1242], ["O", 0.0365, 0.1148, 0.181], ["Ta", 0.264, 0.9561, 0.9805], ["O", 0.628, 0.9235, 0.0956], ["O", 0.4963, 0.1211, 0.5854], ["Ta", 0.9663, 0.8719, 0.9624], ["O", 0.3075, 0.9574, 0.6286], ["O", 0.5114, 0.6796, 0.5622], ["O", 0.4343, 0.9138, 0.9693], ["O", 0.0305, 0.6853, 0.9683], ["Hf", 0.1765, 0.925, 0.4959], ["O", 0.6198, 0.9147, 0.374], ["O", 0.117, 0.9128, 0.9028], ["O", 0.9924, 0.6615, 0.2135], ["O", 0.0811, 0.2823, 0.0127], ["O", 0.3564, 0.8229, 0.4319], ["O", 0.3925, 0.5607, 0.3827], ["O", 0.6334, 0.1598, 0.0153], ["O", 0.7411, 0.7503, 0.6258], ["O", 0.1824, 0.5264, 0.1006], ["O", 0.1621, 0.9964, 0.328], ["O", 0.0936, 0.0608, 0.5638], ["O", 0.6853, 0.9526, 0.8437], ["O", 0.7277, 0.1717, 0.6758]]}, "structure_after_r2scan": {"lattice_angstrom": [[11.2, 0.264, 0.152], [0.264, 11.239, -0.23], [0.152, -0.23, 11.201]], "sites_fractional": [["O", 0.8698, 0.2219, 0.8948], ["Hf", 0.0948, 0.2463, 0.5569], ["O", 0.8144, 0.2572, 0.1381], ["O", 0.3711, 0.3116, 0.8828], ["Ta", 0.6416, 0.2933, 0.1352], ["O", 0.9597, 0.674, 0.5538], ["O", 0.5307, 0.8899, 0.6205], ["O", 0.831, 0.6322, 0.8273], ["O", 0.5824, 0.7064, 0.3506], ["O", 0.0212, 0.8412, 0.3922], ["O", 0.1383, 0.438, 0.8744], ["O", 0.9201, 0.4192, 0.7609], ["O", 0.1774, 0.7736, 0.5938], ["O", 0.8706, 0.5272, 0.357], ["Hf", 0.5063, 0.1915, 0.4282], ["Ta", 0.8105, 0.2957, 0.7663], ["O", 0.8417, 0.9094, 0.2365], ["O", 0.6891, 0.1893, 0.4471], ["Ta", 0.1456, 0.6772, 0.1092], ["O", 0.4643, 0.7313, 0.1557], ["O", 0.882, 0.5078, 0.001], ["O", 0.3895, 0.7615, 0.8032], ["Ta", 0.6304, 0.7983, 0.5038], ["Ta", 0.584, 0.0088, 0.9651], ["Ta", 0.8811, 0.7249, 0.7035], ["O", 0.8284, 0.7919, 0.0088], ["O", 0.4019, 0.5461, 0.9315], ["O", 0.1127, 0.5975, 0.4117], ["O", 0.9087, 0.2446, 0.6013], ["O", 0.4904, 0.461, 0.6992], ["O", 0.4474, 0.3502, 0.4789], ["O", 0.7845, 0.7359, 0.3966], ["Ta", 0.9625, 0.6723, 0.3728], ["Hf", 0.3634, 0.7824, 0.6365], ["O", 0.5549, 0.2293, 0.2532], ["O", 0.5542, 0.3849, 0.0272], ["Ta", 0.2258, 0.1476, 0.2648], ["O", 0.2361, 0.2304, 0.6542], ["O", 0.138, 0.2392, 0.3853], ["Ta", 0.4677, 0.5073, 0.5377], ["O", 0.6341, 0.506, 0.4705], ["O", 0.045, 0.6251, 0.7369], ["O", 0.2703, 0.0774, 0.8807], ["O", 0.7293, 0.6605, 0.1746], ["O", 0.9205, 0.0237, 0.995], ["Ta", 0.9444, 0.1843, 0.0518], ["O", 0.9259, 0.8576, 0.7881], ["O", 0.2643, 0.2657, 0.1551], ["O", 0.2538, 0.028, 0.1231], ["O", 0.1076, 0.4312, 0.5807], ["Ta", 0.4934, 0.4175, 0.8674], ["Ta", 0.8164, 0.1188, 0.5178], ["Ta", 0.769, 0.6416, 0.0058], ["O", 0.6155, 0.6487, 0.9475], ["O", 0.4985, 0.0839, 0.8254], ["O", 0.3088, 0.5866, 0.5985], ["O", 0.7562, 0.9718, 0.5652], ["Hf", 0.3431, 0.1126, 0.7188], ["Ta", 0.7085, 0.5624, 0.3323], ["O", 0.2662, 0.7664, 0.0215], ["Hf", 0.6839, 0.8387, 0.239], ["O", 0.2365, 0.7129, 0.2477], ["Ta", 0.9989, 0.5251, 0.8673], ["Hf", 0.4427, 0.7163, 0.9696], ["O", 0.6705, 0.3759, 0.8207], ["Ta", 0.1354, 0.5911, 0.579], ["Hf", 0.6198, 0.0272, 0.6936], ["O", 0.915, 0.0764, 0.3862], ["Hf", 0.2295, 0.3563, 0.0078], ["Ta", 0.9945, 0.9626, 0.2683], ["Ta", 0.3908, 0.7093, 0.3093], ["O", 0.3633, 0.1227, 0.35], ["O", 0.6709, 0.4407, 0.2268], ["O", 0.0553, 0.8658, 0.1193], ["O", 0.0295, 0.1122, 0.1833], ["Ta", 0.266, 0.9488, 0.9793], ["O", 0.6248, 0.9267, 0.1038], ["O", 0.4908, 0.1266, 0.5978], ["Ta", 0.9788, 0.8671, 0.9576], ["O", 0.2979, 0.9634, 0.6329], ["O", 0.5114, 0.6829, 0.5634], ["O", 0.4382, 0.9129, 0.9731], ["O", 0.0428, 0.6813, 0.9639], ["Hf", 0.1711, 0.9249, 0.4991], ["O", 0.6125, 0.9218, 0.387], ["O", 0.1284, 0.9004, 0.8924], ["O", 0.0025, 0.6641, 0.209], ["O", 0.0737, 0.2728, 0.015], ["O", 0.3507, 0.8251, 0.4328], ["O", 0.4046, 0.5616, 0.3761], ["O", 0.6315, 0.1564, 0.0209], ["O", 0.736, 0.7507, 0.6313], ["O", 0.1982, 0.5185, 0.0899], ["O", 0.1599, 0.9948, 0.3313], ["O", 0.0795, 0.0636, 0.5648], ["O", 0.6862, 0.9488, 0.8445], ["O", 0.7273, 0.1669, 0.6879]]}, "run_times": ["r²SCAN and HSE06 on the channel's crystal in our DFT code (4 atoms): 11 s on 16 vCPUs (Intel Xeon).", "melt, quench and vibrations of the glass with PET-MAD, 6 runs (97 atoms): 1,628 to 2,008 s each on 4 vCPUs (AMD EPYC).", "r²SCAN relaxation of the glass in our DFT code, 6 runs (97 atoms): 129 to 604 s each on 16 vCPUs (AMD EPYC, Intel Xeon).", "levels of the glass in our DFT code, once with HSE06 and twice with dielectric-dependent PBE0, 6 runs (97 atoms): 219 to 440 s each on 16 vCPUs (AMD EPYC, Intel Xeon).", "melt and quench of the insulator on the channel with PET-MAD, 10 runs (281 atoms): 1,398 to 4,377 s each on 16 vCPUs (AMD EPYC).", "r²SCAN relaxation of the stack in our DFT code, 10 runs (371 atoms): 423 to 1,033 s each on 16 vCPUs (AMD EPYC, Intel Xeon)."]}